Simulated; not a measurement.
{"formula": "LiPbNp2O8", "space_group": "C2/m", "property": "relaxed structure and formation energy", "method": {"name": "r²SCAN", "program": "dft", "known_error": "On compounds of Pa to Cm in our tests, with or without rVV10, it missed over 50 measured formation enthalpies by 0.07 to 0.08 eV per atom and 147 volumes by 2.2% on average."}, "notes": ["A learned potential took the relaxation's first steps, and DFT finished it. No distortion of lower symmetry was looked for, except any that an order of spins or orbitals brings, so the crystal may be unstable against one.", "The values with spin–orbit coupling rest on a further run, with no atom moved and the spins started along c. All the others leave it out. With Pa to Cm we haven't tested the coupling's effect on the formation energy against measurement, and it can differ much between functionals and between programs.", "The hull is built from a list of measured and predicted phases of these elements, in the same method. Most of those were relaxed by a learned potential and then loosely by DFT, which in a few left the potential's cell as it was.", "In our tests the cohesive energies of Th to Cm missed by up to 1 eV per atom.", "Without spin–orbit coupling, which lowers free atoms of Tl, Pb, Bi and Po, the cohesive energy is too high.", "The states at the Fermi level are averaged over about 0.1 eV.", "A label such as O1 counts that element's sites, in the structure's order.", "The formation energy is relative to bcc Li, fcc Pb, α-Np and O₂ molecules.", "Our list of phases has no other structure of this formula, so none was compared.", "A partly filled 5f shell has several states in r²SCAN, and a calculation can end in one that is up to 0.1 eV per atom above the lowest, with another gap and another ranking of the magnetic orders.", "The moments on neptunium are the spins alone, without the orbital moment, which opposes the spin and is usually as large or larger. The real moments on neptunium, and their order, may be quite different, or they may vanish.", "Neptunium has no stable isotope, so this crystal is radioactive.", "r²SCAN can give a metal moments that are too large, or that the real one lacks, and can choose the wrong order."], "caution": "Some of these results are doubtful; see the notes after them.", "structure": {"cell": {"a": 7.4, "b": 6.9, "c": 7.006, "beta": 92.35}, "sites": [["Li", "2a", 0, 0, 0], ["Pb", "2c", 0, 0, 0.5], ["Np", "4i", 0.4973, 0, 0.2419], ["O", "4i", 0.3262, 0, 0.0143], ["O", "4i", 0.3317, 0, 0.5196], ["O", "8j", 0.0003, 0.2282, 0.2302]], "relaxed_in": "r²SCAN", "before_relaxation": {"source": "a calculated one from the Alexandria database", "space_group": "C2/m", "cell": {"a": 7.528, "b": 7.026, "c": 7.007, "beta": 91.67}, "sites": [["Li", "2a", 0, 0, 0], ["Pb", "2c", 0, 0, 0.5], ["Np", "4i", 0.4985, 0, 0.2432], ["O", "4i", 0.3303, 0, 0.0108], ["O", "4i", 0.3328, 0, 0.5144], ["O", "8j", 0.0001, 0.2289, 0.2314]]}}, "values": {"formation_energy_eV_per_atom": -2.446, "energy_above_hull_meV_per_atom": 116, "cohesive_energy_eV_per_atom": 5.43, "band_gap_eV": 0.0, "states_at_fermi_level_per_eV_per_atom": 0.59, "unenhanced_sommerfeld_coefficient_mJ_per_K2_per_mol_of_atoms": 1.38, "density_g_per_cm3": 7.58, "volume_Å3_per_atom": 14.89, "magnetic_order": "ferromagnetic", "kind_of_order_is_decided_in_this_method": false, "net_moment_μB_per_formula_unit": 1.0, "formation_energy_with_spin_orbit_eV_per_atom": -2.462, "band_gap_with_spin_orbit_eV": 0.0, "states_at_fermi_level_with_spin_orbit_per_eV_per_atom": 0.63, "dimensions_of_bonding": 3, "is_polar": false, "nearest_neighbours_Å": {"Np–O": 1.88, "Li–O": 2.25, "Pb–O": 2.45}, "neighbours": {"Li": "6 O (4 at 2.25 and 2 at 2.41 Å) [LiO₆ octahedron]", "Pb": "6 O (2 at 2.45 and 4 at 2.46 Å) [PbO₆ octahedron, angles 80 to 100°]", "Np": "6 O at 1.88 to 2.34 Å [NpO₆ octahedron, uneven bonds, angles 70 to 109°]", "O1": "2 Np at 2.00 and 2.26 Å and 1 Li at 2.41 Å", "O2": "2 Np at 2.05 and 2.34 Å and 1 Pb at 2.45 Å", "O3": "1 Np at 1.88 Å, 1 Li at 2.25 Å and 1 Pb at 2.46 Å"}, "shortest_distances_of_other_pairs_Å": {"Np–Np": 3.39, "Li–Pb": 3.5, "Li–Np": 3.84, "Pb–Np": 3.9}, "lowest_mixture_of_other_formulas": [{"formula": "PbNpO4", "space_group": "Pbcm", "share_of_atoms": 0.5, "formation_energy_eV_per_atom": -2.509, "structure_is_by_analogy": true}, {"formula": "Li2NpO4", "space_group": "Pnma", "share_of_atoms": 0.292, "formation_energy_eV_per_atom": -2.779, "structure_is_by_analogy": true}, {"formula": "NpO3", "space_group": "I4/mcm", "share_of_atoms": 0.167, "formation_energy_eV_per_atom": -2.971, "structure_is_by_analogy": true}, {"formula": "O2", "space_group": "C2/m", "share_of_atoms": 0.042, "formation_energy_eV_per_atom": -0.028, "structure_is_from": "the Materials Project"}], "energy_above_that_mixture_meV_per_atom": 116}, "notes_on_the_results": {"notes": ["Another state ties with parallel spins, which are shown by convention.", "Through its 6 O, Li shares edges with 2 Pb, and corners with 8 Np. Through its 6 O, Pb shares edges with 2 Li, and corners with 8 Np. Through its 6 O, Np shares edges with 2 Np, and corners with 4 Li and 4 Pb.", "The magnetic order is undecided, since the lowest states are too close to rank with confidence.", "Any gap is under 0.05 eV. Its Fermi level lies less than 0.1 eV below a gap of about 0.9 eV, with 1 hole between them for every 12 atoms. r²SCAN puts the filled 5f levels of neptunium too high and the empty ones too low, which can close a gap, and then makes its magnetic order unreliable. Such salts are usually insulators, so the real crystal may well have a gap."]}, "run_times": {"relaxation_and_ground_state": ["The learned potential PET-OMat, first guess at the structure, which DFT may not use (12 atoms): 9 s on 4 vCPUs (Intel Xeon).", "r²SCAN single point, 7 runs (12 atoms): from 42 s (100 k-points, light settings) to 6.5 min (100 k-points, spin-polarised, light settings) on 4 vCPUs (Intel Xeon), summing to 14 min.", "r²SCAN single point, 31 runs (spin-polarised): from 9 s (24 atoms, 50 k-points, light settings) to 7.8 min (24 atoms, 256 k-points) on 16 vCPUs, summing to 40 min.", "r²SCAN relaxation (12 atoms, 216 k-points, spin-polarised, 16 steps): 3.7 min on 16 vCPUs (Intel Xeon).", "r²SCAN single point with band energies, 2 runs (12 atoms, 512 k-points, spin-polarised): 90 s (bands at 32 k-points) and 1.8 min (bands at 339 k-points) on 16 vCPUs (Intel Xeon).", "r²SCAN single point with density of states (12 atoms, 108 k-points, 864-point k-mesh for the density of states, spin-polarised): 16 s on 16 vCPUs (AMD EPYC).", "r²SCAN+SOC single point with density of states (12 atoms, 108 k-points, 864-point k-mesh for the density of states): 3.8 min on 16 vCPUs (Intel Xeon).", "Together these used 14 vCPU-hours."]}}